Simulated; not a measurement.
{"formula": "MnFeAs4", "space_group": "P2/m", "property": "electric field gradients and quadrupole couplings", "method": {"name": "r²SCAN", "program": "dft", "known_error": "In our tests on 74 crystals, none a known magnet or with a U, 83 quadrupole couplings lay typically 10% from the measured ones, but small ones can be far off, and in four salts with nearly degenerate d orbitals Fe's Mössbauer splittings were mostly 1.6 to 3 times too large."}, "notes": ["The gradients are for atoms at rest. Vzz is the tensor's principal value of largest size. A coupling is the size of eQVzz/h, for the isotope's tabulated quadrupole moment Q (Stone, IAEA, INDC(NDS)-0833, 2021). A site's number counts its element's sites in the structure's order.", "The remaining notes are on the crystal's structure and ground state.", "r²SCAN puts the magnetic metals Cr, Fe and Co too low in energy beside many of their compounds, so one that has been made can seem unstable, most of all where that element is among its competing phases.", "A non-collinear magnetic order, of which none was calculated, may be lower.", "r²SCAN can give a metal moments that are too large, or that the real one lacks, and can choose the wrong order."], "caution": "Some of these results are doubtful; see the notes after them.", "values": {"sites": {"Mn": {"Vzz_1e21_V_per_m2": -3.89, "asymmetry": 0.22, "isotope": "55Mn", "quadrupole_coupling_size_MHz": 31.1, "highest_NQR_line_MHz": 9.23}, "Fe": {"Vzz_1e21_V_per_m2": -7.54, "asymmetry": 0.94}, "As1": {"Vzz_1e21_V_per_m2": -16.0, "asymmetry": 0.03, "isotope": "75As", "quadrupole_coupling_size_MHz": 120, "highest_NQR_line_MHz": 60.0}, "As2": {"Vzz_1e21_V_per_m2": -17.4, "asymmetry": 0.12, "isotope": "75As", "quadrupole_coupling_size_MHz": 131, "highest_NQR_line_MHz": 65.7}}}, "structure": {"cell": {"a": 5.225, "b": 3.129, "c": 6.093, "beta": 90.11}, "sites": [["Mn", "1a", 0, 0, 0], ["Fe", "1h", 0.5, 0.5, 0.5], ["As", "2m", 0.1888, 0, 0.622], ["As", "2n", 0.3296, 0.5, 0.1398]], "relaxed_in": "r²SCAN", "starting_structure": "a calculated one from the Open Quantum Materials Database"}, "ground_state": {"method": "r²SCAN", "program": "dft", "energy_above_hull_meV_per_atom": 12, "magnetic_order": "antiferromagnetic"}, "notes_on_the_results": {"notes": ["By Löwdin's projections, As1's p orbital along the axis of Vzz holds 1.34 electrons, and the two across it 1.08 each on average; As2's p orbital along the axis of Vzz holds 1.35 electrons, and the two across it 1.10 each on average. These counts move charge from anions to cations, so they compare only between sites with like neighbours, and to about 0.03 electron. In our tests such counts followed large changes of a gradient, but not always those of about 10%.", "At Mn and Fe, a coarser mesh of k-points may change the gradient by up to a quarter, or by 0.04 × 10²¹ V/m² where it is small.", "The gradients are those of the magnetic state, whose order, uneven filling of the orbitals or slight distortion can give a site a gradient or an asymmetry that the structure's symmetry forbids. Where it makes a site's atoms differ, the largest is given. Vzz runs from −16.0 to −14.0 at As1 and from −17.4 to −15.5 at As2. An NQR line leaves out the hyperfine field of that order, which would split it.", "Where the asymmetry is near 1, Vzz's sign and axis say little.", "The remaining notes are on the crystal's structure and ground state.", "In its magnetic order, a distortion shifts atoms by up to 0.05 Å, which is averaged out in the structure that is given."]}, "run_times": {"this_property": ["r²SCAN single point with electric field gradients, 2 runs (24 atoms, spin-polarised): 2.6 min (240 k-points) and 38 min (480 k-points) on 16 vCPUs (AMD EPYC).", "r²SCAN single point (24 atoms, 256 k-points, spin-polarised): 3.6 min on 16 vCPUs (AMD EPYC).", "Together these used 12 vCPU-hours."]}}